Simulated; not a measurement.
{"formula": "Sr2BN2F", "space_group": "Pnma", "property": "point defect", "of": {"defect": "N vacancy", "site": ["N", "4c", 0.3173, 0.25, 0.7293]}, "method": {"name": "r²SCAN supercell at one k-point, searched from several starting structures in PBEsol, corrected for its size, and set against HSE06's band edges", "program": "VASP 6.6.1, with our DFT code for the band edges and the permittivity, and pydefect 0.10.1 for the correction", "known_error": "Seven anion vacancies' levels were 0.6 eV from measured ones on average; formation energies were 0.5 eV off for Schottky and Frenkel pairs, nearly all in halides, and a like calculation of neutral oxygen vacancies was 0.8 eV off."}, "notes": ["The remaining notes are on the crystal's structure and ground state.", "The gap in r²SCAN is typically 20 to 30% too narrow, by our tests."], "caution": "Some of these results are doubtful; see the notes after them.", "structure": {"cell": {"a": 9.865, "b": 3.908, "c": 10.197}, "sites": [["Sr", "4c", 0.0262, 0.25, 0.1616], ["Sr", "4c", 0.1767, 0.25, 0.5201], ["B", "4c", 0.2289, 0.25, 0.8276], ["N", "4c", 0.1472, 0.25, 0.9337], ["N", "4c", 0.3173, 0.25, 0.7293], ["F", "4c", 0.4538, 0.25, 0.1005]], "relaxed_in": "r²SCAN", "starting_structure": "a measured one from the Crystallography Open Database"}, "values": {"host_band_gap_eV": 3.74, "stable_charges": [1, 0], "further_charges_may_be_stable": true, "transition_levels": [{"charges": "+1/0", "above_valence_band_eV": null, "below_conduction_band_eV": null}], "formation_energy_with_fermi_level_at_valence_band_top_eV": {"+1": -1.87, "0": null, "-1": 4.78, "-2": 8.99}, "formation_energy_with_fermi_level_in_mid_gap_eV": 0.0, "growth_for_these_energies": {"favours_the_defect": "most", "chemical_potentials_from_elements_at_0_K_eV": {"N": -2.64}, "in_equilibrium_with": ["elemental Sr", "solid SrF₂ from the Materials Project", "solid SrB₆ from the Materials Project"]}, "opposite_growth": {"chemical_potentials_from_elements_at_0_K_eV": {"N": -1.03}, "in_equilibrium_with": ["N₂ gas at 1000 K and 1 bar"], "adds_to_formation_energy_eV": 1.61}, "unpaired_electrons": {"+1": 0, "0": 1}}, "ground_state": {"method": "r²SCAN", "program": "our DFT code", "energy_above_hull_meV_per_atom": 0, "magnetic_order": "none"}, "notes_on_the_results": {"notes": ["Charges from +3 to −3 were calculated, in a supercell of 72 atoms whose images lie 9.9 Å apart. There, at one mean-value k-point, away from Γ, VASP relaxed 13 defect structures with PBEsol, and then, with r²SCAN, the best at each charge that the defect held. A relaxation stops, often at its first step in the second functional, once it is predicted to gain under 4 meV more in the first or 8 meV in the second, and that gain is counted. One that runs out of steps may have up to 50 meV left. The size correction (after Kumagai and Oba) uses a static permittivity of 9.4 to 10.4 by axis. Of two sites it is on the one that is lowest at a charge of +3, by 0.28 eV in PBEsol. Its other charges were started only there, and on another site its levels may differ.", "Aligned by the mean electrostatic potential, HSE06's valence-band top lies 0.49 eV below r²SCAN's, and its conduction-band bottom 0.20 eV above r²SCAN's, whose gap is 3.05 eV with the supercell's settings. Unless it is said below, a deep level stays put while those edges move, so its depth changes by that edge's shift.", "It isn't known whether the defect can turn negative.", "At a charge of +1, its nearest B (at first 1.33 Å away) moves about 0.25 Å inwards. At a charge of 0 the defect has the localised electron. 30% of its orbital is on one B, with 24% on one N and 24% in all on three Sr nearby. The B's bond to N, of 1.29 Å, lengthens by 0.06 Å.", "The following capture's numbers are only for information, and aren't settled, since the energy of one of its two charges isn't. At a charge of 0 the defect can capture a hole from the valence-band top, which frees 2.62 eV. The atoms then move, by 3.0 amu^½ Å in mass-weighted distance, and give 0.92 eV to phonons, so the emission peaks at 1.71 eV. Of that relaxation, 0.38 eV is the correction for the cell's size, mostly for the ions' polarisation beyond it. The motion and its forces are only those within the cell. By the forces that set off that motion, the phonons' mean energy is 90 meV, and so the Huang–Rhys factor is 10. That makes the band 0.68 eV wide at half its height in the cold, and 0.70 eV at 300 K. The two states' parabolas cross 0.79 eV up, which is the classical barrier to capture without light. Any error in HSE06's gap passes into these energies.", "At a charge of 0 the electron is loosely trapped. In our tests such ones came out up to 1.1 eV deeper than in HSE06, so that charge's energy and levels aren't settled.", "These numbers aren't settled, and are only for information. With the Fermi level at the valence-band top, the formation energy came out at 0.75 eV at a charge of 0. A localised carrier's energy is from an orbital of the distorted cell without it, and moves with its band edge from r²SCAN to HSE06. Counted from the valence-band top, the runs put the level (+1/0) at 2.62 eV.", "With the Fermi level at the valence-band top, the formation energy is 13.54 eV at a charge of −3. By these runs that charge is never stable, and in a larger cell the defect may not keep it.", "F₂ and N₂ are taken as no richer than at 1000 K and 1 bar, and all else is at 0 K. With the Fermi level less than 1.87 eV above the valence-band top its energy is below zero, so it would form until it had pushed the Fermi level back.", "HSE06 often makes so wide a gap too narrow, by a few tenths of an eV or, in the widest, by over 2 eV, so levels may lie further from one edge or both than is given, and one just inside the true gap may be missed. The edges' error also passes into the formation energies of charged states, and of those with a shallow or localised carrier."]}, "run_times": {"this_property": ["Our DFT code, r²SCAN single point (24 atoms, 24 k-points): 14 s on 4 vCPUs (AMD EPYC).", "Our DFT code, HSE06 single point (24 atoms, 12 k-points): 58 s on 16 vCPUs (AMD EPYC).", "Our DFT code, r²SCAN single point with band energies (24 atoms, 48 k-points, bands at 4 k-points): 24 s on 4 vCPUs (AMD EPYC).", "Our DFT code, r²SCAN DFPT Γ-point phonons, permittivity and Born charges with their ground state (24 atoms, 24 k-points, further k-points of its own for the field's response): 51 s on 16 vCPUs (AMD EPYC).", "pydefect, finite-size charge corrections, 18 runs: 2 to 5 s each on 4 vCPUs, summing to 46 s.", "Its runs, timed or not, include those on the perfect crystal, and any on an element, but not those behind its hull of competing phases."]}}